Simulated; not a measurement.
{"formula": "ZnBeSi2N4", "space_group": "I-4", "property": "second-order optical susceptibility", "method": {"name": "r²SCAN perturbation theory to third order, for the electrons at low frequency with the ions held", "program": "The DFT code, with our own scripts for the figures over directions", "known_error": "In our tests on 17 crystals with gaps over 1.5 eV in r²SCAN, a main entry was typically 15% from the one measured with infrared light and at worst 3 times it, in NaNO₂, and small entries were far rougher."}, "notes": ["The response has local fields but no excitons, and keeps r²SCAN's own gap, which is about 4.0 eV on its k-mesh, though a mesh can miss the band edges.", "d is half of χ⁽²⁾, in Voigt's notation with x, y and z along a, b and c. Symmetry, and Kleinman's at low frequency, gives the entries that aren't listed, and all change sign in the inverted crystal.", "A powder's d is Kurtz and Perry's root mean square over orientations, which ignores phase matching. The largest d is a size, without its sign.", "Miller's ratio is the powder's d over the cube of the mean linear susceptibility.", "A direction in square brackets is a lattice vector's.", "The remaining notes are on the crystal's structure and ground state.", "The gap in r²SCAN is typically 20 to 30% too narrow, by our tests."], "values": {"powder_d_pm_per_V": 2.11, "largest_d_with_pump_and_harmonic_polarised_alike_pm_per_V": 2.89, "light_polarised_for_that_d": "along [221]", "d_pm_per_V": {"d14": 2.5, "d31": 0.03}, "refractive_indices_for_light_polarised": {"across c": 2.147, "along c": 2.145}, "miller_ratio_pm_per_V": 0.045}, "structure": {"cell": {"a": 4.24, "c": 8.256}, "sites": [["Zn", "2a", 0, 0, 0], ["Be", "2c", 0, 0.5, 0.25], ["Si", "2b", 0, 0, 0.5], ["Si", "2d", 0, 0.5, 0.75], ["N", "8g", 0.219, 0.2311, 0.6336]], "relaxed_in": "r²SCAN", "starting_structure": "a calculated one from the Open Quantum Materials Database"}, "ground_state": {"method": "r²SCAN", "program": "dft", "energy_above_hull_meV_per_atom": 51, "magnetic_order": "none"}, "run_times": {"this_property": ["r²SCAN DFPT Raman tensors and χ⁽²⁾ with their ground state (8 atoms, 4×4×4 k-mesh, 6×6×6 k-mesh for the density and further k-points of its own for the field's response): 15 s on 16 vCPUs (AMD EPYC)."]}}